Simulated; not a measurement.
{"series": "Capture at the levels of Ga_As–Se_As in zinc-blende GaAs", "what_changes": "the charge", "about": "These values are gathered from the members' own records, and the series may have further members that aren't given here. A pair of members is compared in the methods that have both. The methods disagree on it if two put it in opposite orders, each by more than any stated margin, and it's otherwise too close to tell if one is within that margin. Signs are counted likewise. A percentage is null where the mean size is within the margin. Agreement between methods doesn't show that they're right.", "quantities": [{"quantity": "the level above the valence band, in eV", "methods_and_checks": ["DFT, in supercells of 120 to 224 sites, with the screened hybrid HSE06, r²SCAN with 1/ε∞ of exact exchange (DD-r²SCAN), the middle-range hybrid HISS and plain r²SCAN. Each has its own band edges and its own curves, along the line between the two charges' minima. A small v is a vacancy. HSE06's levels passed their lab check, missing 55 measured ones, mostly in Si, Ge and GaN, by 0.13 eV on average (10% of the gap), while HISS's and r²SCAN's failed it. HSE06's differences within a host missed by 0.14 eV, nearly their own mean size, its only three in oxides were about 0.4 eV too shallow, and no gate oxide or silicon nitride was checked."], "members": [{"member": "(+1/0)", "note": "Its own record has further notes.", "HSE06": 0.26, "DD-r²SCAN": 0.26, "HISS": 0.36, "r²SCAN": 0.11}, {"member": "(0/-1)", "HSE06": 0.52, "DD-r²SCAN": 0.52, "HISS": 0.64, "r²SCAN": 0.35}], "agreement": {"margin": 0.03, "all methods": {"on_each_member's_sign": {"agree": 2, "disagree": 0}, "on_each_pair's_order": {"disagree": 0}}, "DD-r²SCAN against HSE06": {"on_each_member's_sign": {"agree": 2, "disagree": 0}, "on_each_pair's_order": {"disagree": 0}, "mean_difference": 0.0, "mean_absolute_difference_as_percent_of_the_mean_size": 0.0, "mean_absolute_difference_in_changes_between_members_as_percent_of_their_mean_size": 0.0}, "HISS against HSE06": {"on_each_member's_sign": {"agree": 2, "disagree": 0}, "on_each_pair's_order": {"disagree": 0}, "mean_difference": 0.11, "mean_absolute_difference_as_percent_of_the_mean_size": 28.2, "mean_absolute_difference_in_changes_between_members_as_percent_of_their_mean_size": 7.7}, "r²SCAN against HSE06": {"on_each_member's_sign": {"agree": 2, "disagree": 0}, "on_each_pair's_order": {"disagree": 0}, "mean_difference": -0.16, "mean_absolute_difference_as_percent_of_the_mean_size": 41.0, "mean_absolute_difference_in_changes_between_members_as_percent_of_their_mean_size": 7.7}}}, {"quantity": "the mean of the two charges' relaxation energies, in eV", "methods_and_checks": ["DFT, in supercells of 120 to 224 sites, with the screened hybrid HSE06, r²SCAN with 1/ε∞ of exact exchange (DD-r²SCAN), the middle-range hybrid HISS and plain r²SCAN. Each has its own band edges and its own curves, along the line between the two charges' minima. A small v is a vacancy. These missed their lab check: 20 in HSE06, mostly in GaN, were too large by 0.17 eV on average (53% of their mean), as an offset and not a factor, though changes within a host were good to 28%."], "members": [{"member": "(+1/0)", "note": "Its own record has further notes."}, {"member": "(0/-1)"}]}, {"quantity": "the classical barrier to capturing an electron, in eV, where the level is in the gap and the curves give one under 2.5", "methods_and_checks": ["DFT, in supercells of 120 to 224 sites, with the screened hybrid HSE06, r²SCAN with 1/ε∞ of exact exchange (DD-r²SCAN), the middle-range hybrid HISS and plain r²SCAN. Each has its own band edges and its own curves, along the line between the two charges' minima. A small v is a vacancy. These missed their lab check: half of 16 in HSE06 were 0.12 to 2.3 eV where the measured activation energy is under 0.09, so a high one doesn't show that the real capture is slow."], "members": [{"member": "(+1/0)", "note": "Its own record has further notes. HSE06's, DD-r²SCAN's, HISS's and r²SCAN's rest on an extended curve."}, {"member": "(0/-1)"}]}, {"quantity": "the classical barrier to capturing a hole, in eV, where the level is in the gap and the curves give one under 2.5", "methods_and_checks": ["DFT, in supercells of 120 to 224 sites, with the screened hybrid HSE06, r²SCAN with 1/ε∞ of exact exchange (DD-r²SCAN), the middle-range hybrid HISS and plain r²SCAN. Each has its own band edges and its own curves, along the line between the two charges' minima. A small v is a vacancy. These missed their lab check: half of 16 in HSE06 were 0.12 to 2.3 eV where the measured activation energy is under 0.09, so a high one doesn't show that the real capture is slow."], "members": [{"member": "(+1/0)", "note": "Its own record has further notes. HSE06's, DD-r²SCAN's and HISS's rest on an extended curve.", "HSE06": 0.01, "DD-r²SCAN": 0.03, "HISS": 0.03, "r²SCAN": 0.0}, {"member": "(0/-1)", "note": "HSE06's and r²SCAN's rest on an extended curve."}]}]}